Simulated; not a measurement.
{"formula": "GeTe2", "space_group": "I-42d", "property": "lattice thermal conductivity", "of": {"temperature_K": 300}, "method": {"name": "the phonons' Boltzmann equation with three-phonon, four-phonon and isotope scattering, and wave-like tunnelling between branches, on forces from r²SCAN+rVV10", "program": "The DFT code, phono3py 4.13 and FourPhonon 1.3, with our own scripts for the force constants", "known_error": "In our test of r²SCAN near 300 K on 44 crystals that are bonded in three dimensions, it lay typically 13% above single crystals' measured values and 50% above polycrystals', and one in ten was off by a factor of 2."}, "notes": ["The conductivity is a mean over directions, for the perfect lattice as it is at 0 K, whether or not that survives to this temperature.", "The force constants were fitted to the forces in 156 randomly displaced supercells, with Born charges found by perturbation theory with r²SCAN.", "The strongest bonds set the cubic forces' share, which says little of a loosely held atom.", "The carriers' medians are weighted by the heat that each mode carries, and that of the free path needn't be the product of the other two. These medians follow whichever modes still carry the heat, so more scattering can raise them.", "Branches are counted from the lowest at each wavevector.", "The phonons' mesh has 2,366 wavevectors, and a listed mode's share of the heat is that of all its equivalent wavevectors together. The modes nearest Γ also stand for the longer waves that the mesh misses, so their shares, and those of the lowest frequencies, depend on the mesh.", "Tunnelling between branches is in the conductivity, and is left out of the shares of the heat and of the medians.", "The grains' walls are taken to scatter every phonon. The values by axis within one grain have the bulk crystal's tunnelling.", "Wavevectors q are in the reciprocal axes of the conventional cell.", "The values leave out spin–orbit coupling.", "The remaining notes are on the crystal's structure and ground state.", "With spin–orbit coupling a gap in r²SCAN+rVV10 is usually too narrow, so it needn't be nearer the real one than the gap without."], "caution": "The crystal's structure or ground state is in some doubt; see the notes after the results.", "structure": {"cell": {"a": 6.147, "c": 10.747}, "sites": [["Ge", "4a", 0, 0, 0], ["Te", "8d", 0.2611, 0.25, 0.125]], "relaxed_in": "r²SCAN+rVV10", "starting_structure": "a calculated one from the Alexandria database"}, "values": {"conductivity_W_per_m_K": 1.3, "conductivity_by_axis_W_per_m_K": {"a": 1.1, "b": 1.1, "c": 1.8}, "isotopically_pure_conductivity_W_per_m_K": 1.3, "conductivity_in_100_nm_grains_W_per_m_K": 1.0, "conductivity_by_axis_within_one_100_nm_grain_W_per_m_K": {"a": 0.86, "b": 0.86, "c": 1.4}, "frequency_below_which_heat_is_carried_in_100_nm_grains_cm-1": {"50%": 33, "90%": 85}, "percent_of_heat_by_the_lowest_three_branches_in_100_nm_grains": 59, "lattice_thermal_diffusivity_mm2_per_s": 1.1, "isochoric_heat_capacity_MJ_per_m3_K": 1.18, "heat_carriers": {"median_free_path_nm": 15, "median_speed_km_per_s": 1.3, "median_lifetime_ps": 12, "percent_of_heat_capacity_that_carries_half_the_heat": 2.8}, "frequency_below_which_heat_is_carried_cm-1": {"50%": 30, "90%": 78}, "percent_of_heat_by_frequency_cm-1": {"0 to 10": 5, "10 to 20": 20, "20 to 30": 25, "30 to 40": 16, "40 to 50": 12, "50 to 60": 7, "60 to 70": 4, "70 to 80": 1, "80 to 90": 3, "90 to 100": 2, "over 100": 5}, "percent_of_heat_by_branch": {"1": 31, "2": 18, "3": 16, "4": 6, "5": 9, "6": 5, "7 to 18": 15}, "modes_that_carry_the_most_heat": [{"branch": 3, "at": "q = (1/13, 0, 1/7)", "equivalent_wavevectors": 8, "frequency_cm-1": 18, "speed_km_per_s": 2.9, "lifetime_ps": 24, "percent_of_heat": 1.8}, {"branch": 3, "at": "q = (0, 0, 1/7)", "equivalent_wavevectors": 2, "frequency_cm-1": 11, "speed_km_per_s": 2.5, "lifetime_ps": 100, "percent_of_heat": 1.8}, {"branch": 3, "at": "q = (1/13, 0, 0)", "equivalent_wavevectors": 4, "frequency_cm-1": 10, "speed_km_per_s": 2.4, "lifetime_ps": 45, "percent_of_heat": 1.3}, {"branch": 2, "at": "q = (1/13, 0, 0)", "equivalent_wavevectors": 4, "frequency_cm-1": 9, "speed_km_per_s": 2.0, "lifetime_ps": 69, "percent_of_heat": 1.3}, {"branch": 1, "at": "q = (2/13, 1/13, 1/7)", "equivalent_wavevectors": 16, "frequency_cm-1": 13, "speed_km_per_s": 1.9, "lifetime_ps": 26, "percent_of_heat": 1.3}, {"branch": 1, "at": "q = (1/13, 0, 0)", "equivalent_wavevectors": 4, "frequency_cm-1": 5, "speed_km_per_s": 1.4, "lifetime_ps": 120, "percent_of_heat": 1.1}, {"branch": 3, "at": "q = (2/13, 1/13, 1/7)", "equivalent_wavevectors": 16, "frequency_cm-1": 28, "speed_km_per_s": 2.4, "lifetime_ps": 13, "percent_of_heat": 1.0}, {"branch": 1, "at": "q = (1/13, 0, 2/7)", "equivalent_wavevectors": 8, "frequency_cm-1": 13, "speed_km_per_s": 2.1, "lifetime_ps": 31, "percent_of_heat": 0.9}], "heat_capacity_weighted_anharmonic_linewidth_percent_of_frequency": 1.6, "cubic_forces_at_classical_thermal_displacements_percent_of_harmonic": 19, "four_phonon_percent_of_heat_carrying_phonons_scattering": 13, "tunnelling_percent_of_conductivity": 5}, "ground_state": {"method": "r²SCAN+rVV10", "program": "dft", "energy_above_hull_meV_per_atom": 25, "magnetic_order": "none"}, "notes_on_the_results": {"notes": ["The conductivity would be 17% higher without four-phonon scattering, and unchanged in the relaxation-time approximation.", "Our own correction for the longest sound waves, which phono3py's mesh samples poorly, gives 6% of the conductivity.", "Tunnelling isn't calculated again for the mean values without four-phonon scattering, with one isotope of each element and in grains, but is held at 0.06 W/(m K).", "By the fitted force constants, the lowest optical mode at Γ is 36 cm⁻¹, with 93% of its kinetic energy on Te; and the lowest mode of the waves that double the cell, at q = (1/2, 0, 1/2), is 26 cm⁻¹, with 78% of its kinetic energy on Te and 22% on Ge. Under 40 cm⁻¹ the fit can be off by tens of cm⁻¹, and can hide a weak instability.", "A separate calculation of its harmonic spectrum, by frozen waves, found no imaginary mode at its own wavevectors.", "The remaining notes are on the crystal's structure and ground state.", "In r²SCAN+rVV10, a gap as narrow as this crystal's is often half the real one, or less."]}, "run_times": {"this_property": ["Drawing of randomly displaced supercells: 1 s on 4 vCPUs (Intel Xeon).", "r²SCAN+rVV10 single point, 160 runs: from 11 s (24 atoms, 16 k-points) to 54 s (30 atoms, 24 k-points) on 16 vCPUs (AMD EPYC), summing to 54 min.", "r²SCAN DFPT permittivity and Born charges with their ground state (6 atoms, 5×5×5 k-mesh, further k-points of its own for the field's response): 25 s on 16 vCPUs (AMD EPYC).", "phono3py and FourPhonon, phonon Boltzmann transport with three-phonon scattering and randomly sampled four-phonon processes, after a fit of force constants to given forces (6 atoms, 2,366 three-phonon q-points): 3.5 min on 16 vCPUs (AMD EPYC).", "Together these used 16 vCPU-hours."]}}